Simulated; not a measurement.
{"formula": "PdS", "space_group": "P4_2/m", "property": "point defect", "of": {"defect": "As on S's site"}, "method": {"name": "DD-RSH-CAM supercell at one k-point, with the atoms held where r²SCAN left them after a search in PBEsol, and corrected for its size", "program": "VASP 6.6.1, with our DFT code for the band gap and the permittivities, and pydefect 0.10.1 for the correction", "known_error": "Four deep acceptors' levels were 0.4 to 1.2 eV deeper than measured."}, "notes": ["Those differ slightly, which adds to the error of any difference between the runs, and can by itself fail a check.", "VASP then ran DD-RSH-CAM on three of the defect's structures and on the perfect cell, with the atoms held. Those are the states that were stable in r²SCAN or might become so, and the hybrid hasn't tested any other charge. The valence-band top is the perfect cell's highest level, moved by r²SCAN's step from its k-point to the true top, and the gap of 0.8 eV is DD-RSH-CAM's by our DFT code. DD-RSH-CAM's share of exact exchange falls from 100% at short range to 5% at long range, which is the inverse of the crystal's electronic permittivity, and is half way between at 0.3 Å. Where a band edge is made of d levels whose shell isn't full, DD-RSH-CAM's gap can be far too wide: by 1 to 3 eV in the monoxides from MnO to NiO (Liu et al., 2020, J. Phys.: Condens. Matter 32, 015502). In our tests it is 0.7 eV too wide in TiO₂, whose shell is empty, and in LiCoO₂, whose cobalt has no moment, it is 6.5 eV where HSE06 gives 4.2.", "Only the nearest neighbours are listed, so longer bonds may be left out."], "caution": "Some of these results are doubtful; see the notes after them.", "values": {"host_band_gap_eV": 0.77, "stable_charges": [1, 0, -1], "transition_levels": [{"charges": "+1/0", "above_valence_band_eV": 0.42, "below_conduction_band_eV": 0.35}, {"charges": "0/-1", "above_valence_band_eV": 0.58, "below_conduction_band_eV": 0.18}]}, "structure": {"cell": {"a": 6.474, "c": 6.636}, "sites": [["Pd", "2c", 0, 0.5, 0], ["Pd", "2e", 0, 0, 0.25], ["Pd", "4j", 0.4681, 0.2573, 0], ["S", "8k", 0.193, 0.3079, 0.2287]], "relaxed_in": "r²SCAN", "starting_structure": "a measured one from the Crystallography Open Database"}, "ground_state": {"method": "r²SCAN", "program": "our DFT code", "energy_above_hull_meV_per_atom": 0, "magnetic_order": "none"}, "notes_on_the_results": {"notes": ["Charges from +1 to −1 were calculated, in a supercell of 64 atoms whose images lie 11.3 Å apart. There, at one mean-value k-point, away from Γ, VASP relaxed seven defect structures with PBEsol, and then, with r²SCAN, the best at each charge that the defect held. A relaxation stops, often at its first step in the second functional, once it is predicted to gain under 4 meV more in the first or 8 meV in the second, and that gain is counted. One that runs out of steps may have up to 50 meV left. The size correction (after Kumagai and Oba) uses a static permittivity of 18 to 20 by axis, from our DFT code's perturbation theory with r²SCAN. That functional gives this crystal a direct gap of only 0.29 eV, so the permittivity is a rough one, from a coarse k-mesh that avoids the points of high symmetry.", "As the Fermi level rises through the gap, the defect's charge goes from +1 to 0, then −1. (+1/0) lies 0.42 eV above the valence-band top and 0.35 eV below the conduction-band bottom. (0/−1) lies 0.58 eV above the valence-band top and 0.18 eV below the conduction-band bottom.", "Counting from the valence-band top, the study from r²SCAN's energies, in HSE06's gap of 0.9 eV, has (+1/0) at 0.74 eV; (0/−1) at 0.85 eV. That puts (+1/0) 0.11 eV and (0/−1) 0.01 eV below HSE06's conduction-band bottom.", "At a charge of −1, it has 4 Pd at 2.37 to 2.40 Å, where S had 4 Pd at 2.33 to 2.36 Å. At a charge of 0, with one unpaired electron and 56% of the atoms' spin on one As, two Pd and one S, it has 4 Pd at 2.36 to 2.44 Å, where S had 4 Pd at 2.33 to 2.36 Å. At a charge of +1, it has 4 Pd at 2.34 to 2.50 Å, where S had 4 Pd at 2.33 to 2.36 Å, and lies 0.3 Å off the site.", "Not every starting structure settled in the search for a distortion that traps an electron at a charge of +1, so a lower state at a charge of 0 may have been missed.", "The charge 0 is stable by only 0.08 eV, which is within this method's error, so it may not be stable at all.", "The remaining notes are on the crystal's structure and ground state.", "In r²SCAN, a gap as narrow as this crystal's is often half the real one, or less."]}, "run_times": {"this_property": ["Our DFT code, r²SCAN DFPT permittivity and Born charges with their ground state (16 atoms, 128 k-points, 128-point k-mesh for the density and further k-points of its own for the field's response): 5.8 min on 4 vCPUs (Intel Xeon Platinum 8488C).", "Our DFT code, RPA@r²SCAN dielectric matrix at one q-point with its ground state (16 atoms, 2 k-points, 1,160 empty bands, 150 eV screening cutoff): 18 s on 16 vCPUs (AMD EPYC).", "Our DFT code, DD-RSH-CAM single point, 2 runs (16 atoms, 54 k-points): 57 to 63 s each on 16 vCPUs (AMD EPYC).", "Our DFT code, DD-RSH-CAM's screened stand-in single point with band energies, 2 runs (16 atoms, 54 k-points): 69 s (bands at 4 k-points) and 85 s (bands at 3 k-points) on 16 vCPUs.", "Our DFT code, r²SCAN single point (16 atoms, 36 k-points): 7 s on 4 vCPUs (Intel Xeon 6975P-C).", "Our DFT code, HSE06 single point with band energies (16 atoms, 54 k-points, bands at 4 k-points): 82 s on 16 vCPUs (AMD EPYC).", "Our DFT code, HSE06 single point (16 atoms, 54 k-points): 77 s on 16 vCPUs (Intel Xeon).", "Our DFT code, r²SCAN single point with band energies (16 atoms, 5×5×5 k-mesh, bands at 4 k-points): 16 s on 4 vCPUs (Intel Xeon Platinum 8488C).", "Our DFT code, r²SCAN DFPT permittivity and Born charges with their ground state (16 atoms, 32 k-points): 11 min on 4 vCPUs (Intel Xeon Platinum 8488C).", "Our DFT code, r²SCAN DFPT Γ-point phonons with their ground state (16 atoms, 32 k-points): 68 min on 4 vCPUs (Intel Xeon Platinum 8259CL).", "pydefect, finite-size charge corrections, 8 runs: 2 to 3 s each on 4 vCPUs (AMD EPYC), summing to 20 s.", "Its runs, timed or not, include those on the perfect crystal, and the semilocal search for the defect's structures."]}}